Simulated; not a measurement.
{"formula": "Cs3Sb", "space_group": "Fm-3m", "property": "band gap", "method": {"name": "HSE06, without phonons or spin–orbit coupling, but for the values that name the coupling", "program": "dft", "known_error": "In our tests on 150 semiconductors to which it gave 1 to 4 eV, HSE06 missed the measured gap by 0.3 eV on average, and was up to about 1 eV too narrow in ionic ones."}, "notes": ["The change that spin–orbit coupling makes to the gap is from HSE06 made self-consistent with it.", "In our tests on 16 gaps under 4 eV, HSE06 with the coupling was 0.2 eV narrower than measured on average, and it can be 1 eV narrower in an ionic crystal."], "values": {"band_gap_eV": 1.49, "gap_type": "indirect", "valence_top_at": "X", "conduction_bottom_at": "Γ", "least_direct_gap_eV": 1.76, "least_direct_gap_at": "X", "band_gap_with_spin_orbit_eV": 1.37, "least_direct_gap_with_spin_orbit_eV": 1.64}, "measured": ["Measured: band gap 1.6 eV (DO3).", "Measured on Cs3Sb (alloy, Fd-3m): band gap 1.6 eV (300 K)."], "structure": {"cell": {"a": 9.084}, "sites": [["Cs", "4a", 0, 0, 0], ["Cs", "8c", 0.25, 0.25, 0.25], ["Sb", "4b", 0.5, 0.5, 0.5]], "relaxed_in": "r²SCAN+rVV10", "starting_structure": "a calculated one from the Materials Project"}, "ground_state": {"method": "r²SCAN+rVV10", "program": "dft", "energy_above_hull_meV_per_atom": 5, "band_gap_eV": 1.33, "band_gap_with_spin_orbit_eV": 1.23, "magnetic_order": "none"}, "notes_on_the_results": {"notes": ["The remaining notes are on the crystal's structure and ground state.", "The crystal lies 5 meV per atom above another structure of this formula, one from our own calculations in space group Pmmn."]}, "run_times": {"this_property": ["HSE06 single point with band energies, 2 runs (4 atoms): 11 s (3×3×3 k-mesh, bands at 1 k-point) and 18 s (5×5×5 k-mesh, bands at 3 k-points) on 16 vCPUs (AMD EPYC).", "HSE06+SOC single point with band energies (4 atoms, 3×3×3 k-mesh, bands at 1 k-point): 30 s on 16 vCPUs (AMD EPYC).", "Together these used 16 vCPU-minutes."]}}